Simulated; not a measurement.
{"formula": "CsBr2Cl6", "space_group": "C2/c", "property": "magnetic ground state among collinear orders", "method": {"name": "r²SCAN+rVV10", "program": "dft", "known_error": "On insulators without a U in our tests, it told rightly whether a magnet has a net moment or is an antiferromagnet in 124 of 135, missed measured ordered moments by 0.4 μB on average, and gave an order to 9 of 22 that really have none. Its competing phases and elements may have used any of our builds. Put on one zero, their energies agreed within 0.13 meV per atom in nine of ten, but about one magnetic run in fifty ended in another state."}, "notes": ["The moments are spins alone, and a site's is that within a sphere whose radius is about 0.4 of its atom's shortest bond.", "A label such as Cl1 counts that element's sites, in the structure's order.", "Where the moments lie on non-metals, the gap in r²SCAN+rVV10 can be far narrower than a hybrid functional's."], "caution": "Some of these results are doubtful; see the notes after them.", "values": {"magnetic_order": "antiferromagnetic", "kind_of_order_is_decided_in_this_method": true, "net_moment_μB_per_formula_unit": 0.0, "site_moments_μB": {"Cl1": [0.34, -0.34]}, "list_of_orders": [{"order": "the ground state's order (spins opposed in all of the Cl1–Cl1 pairs at 3.97 Å and all at 6.34 Å)", "energy_meV_per_magnetic_atom": -2.3}, {"order": "spins opposed in none of the Cl1–Cl1 pairs at 3.97 Å and all at 6.34 Å", "energy_meV_per_magnetic_atom": -2.0}, {"order": "spins opposed in all of the Cl1–Cl1 pairs at 3.97 Å and none at 6.34 Å", "energy_meV_per_magnetic_atom": -0.5}, {"order": "parallel spins", "energy_meV_per_magnetic_atom": 0}]}, "structure": {"cell": {"a": 11.172, "b": 12.548, "c": 7.825, "beta": 92.89}, "sites": [["Cs", "4e", 0, 0.26, 0.25], ["Br", "8f", 0.3411, 0.319, 0.3365], ["Cl", "8f", 0.115, 0.028, 0.4752], ["Cl", "8f", 0.0692, 0.4643, 0.5684], ["Cl", "8f", 0.2088, 0.3322, 0.8229]], "relaxed_in": "r²SCAN+rVV10", "starting_structure": "a calculated one from the Alexandria database"}, "ground_state": {"method": "r²SCAN+rVV10", "program": "dft", "energy_above_hull_meV_per_atom": 78}, "notes_on_the_results": {"notes": ["By their coarse meshes of k-points, the list's energies can be several meV off.", "The crystal's relaxation moved far from the starting structure.", "Spins are parallel out to 2.71 Å, and opposed in all of the Cl1–Cl1 pairs at 3.97 Å and in all at 4.26 Å. The spins form alternating (011) layers, 3.3 Å apart.", "This is the lowest state found from 18 collinear starts. The list's distances and energies, per magnetic atom, are from rougher runs with fewer k-points, on the structure relaxed from parallel spins. With the full k-points, and relaxed only where that promised a gain, this state lies 2.1 meV per magnetic atom below parallel spins. Relaxing this order promised next to no gain, so its structure is the one to which the parallel start relaxed. The list leaves out further states, from +37 up. The atoms that count as magnetic here are 1/3 of the Cl."]}}